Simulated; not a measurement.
{"subject": "Diffusion of one S adatom on bare wurtzite ZnO(10-10)", "series": ["Adatoms on bare wurtzite ZnO(10-10), in which the adatom changes", "S adatoms on bare faces of compounds and semiconductors, in which the substrate changes"], "substrate": "The cell has Zn₆₄O₆₄ and one adatom, in 12.90 × 10.39 Å at 90°, and is 24.8 Å high. The slab was cut from the bulk crystal, with 4 bilayers, of which the lowest 2 are held. Its back is bare. Its lattice constants are r²SCAN+rVV10's. The clean slab was relaxed in each semilocal method, also from one random shake, which found nothing lower by over 0.02 eV.", "method": {"r²SCAN+rVV10": "Plane-wave PAW in the DFT code, with a cutoff of 570 eV (the middle of a smooth one), 2 × 2 k-points shifted off Γ, Gaussian smearing of 0.01 eV extrapolated to zero, and a dipole correction. Spin is collinear, with a free moment. Each site and saddle is converged to 0.03 eV/Å on DFT's own forces, and each saddle's DFT curvature along its path is negative or nearly zero, unless a doubt says otherwise. Forces had an SCF tolerance of 1e-6 eV an atom, which is looser than the default. Each energy had the default, and the program's search for lower electronic states.", "rev-vdW-DF2": "Converged in the same way in the same cell, with a cutoff of 510 eV. Its points began at r²SCAN+rVV10's, and it had no search of its own for other sites or paths.", "PBEsol": "Converged in the same way in the same cell, with a cutoff of 510 eV. Its points began at r²SCAN+rVV10's, and it had no search of its own for other sites or paths.", "HSE06+D3(BJ)": "Single points on r²SCAN+rVV10's structures, at 510 eV, with the search for lower electronic states. D3 has its published weights, under which its coefficients can jump along a path, so the barriers are HSE06's without it. Only each route's highest saddle was repeated.", "search": "The learned potential PET-MAD-S v1.6.0, corrected to this case's 59 r²SCAN+rVV10 points, proposed the structures. From 18 unlike places it found 4 sites and traced 9 paths between sites. Exchange with the surface's atoms isn't covered. Every energy here is DFT's, but which sites a saddle joins, and the stability of each point in other directions, rest on that corrected potential. One more round let routes stop at minima beneath the surface that lie above the lowest site, and gave no clearly lower route on the corrected potential.", "left_out": "The energies have no zero-point or thermal part, and no spin–orbit coupling. The cell is neutral, and the surface has no defects but those named."}, "known_errors": ["Against 87 measured barriers on flat faces, mostly of metals, r²SCAN+rVV10's median error is 26% (0.08 eV), more often too high than too low, which misses our mark of 20%. Between cases that share an adatom or a substrate and differ by over 0.1 eV, it has the right order in 169 of 186 pairs, with a mean error of 47% of the mean difference. The measurements have errors too, and those of different laboratories sometimes differ severalfold. Only 9 of them aren't on metals (Ge(001), Si(001), TiO2(110), graphene), and there the median error is 31% (0.09 eV), or 26% in PBEsol.", "Against 26 measured adsorption energies of metal atoms, nearly all on metals, r²SCAN+rVV10's median error is 26% (0.53 eV; always guessing the measured median gives 15%), and it binds too strongly in 21. That misses our mark of 10%.", "A harder search from other starts, begun on another potential, was made for 19 random cases of this sort (4 slower ones, on the less symmetric faces above all, had not ended, and may do worse). It changed 1 of 18 barriers by over 0.03 eV (+0.12 eV), and 3 more had a value in only one of the searches. Rearranged structures are only met by chance, and it met one over 0.1 eV below the usual search's lowest in 4 of those cases. In one its lowest site was 0.1 eV (3%) lower.", "Thicker or wider slabs of this sort weren't tried with an adatom."], "meanings": "An adsorption energy is from the clean slab and the free atom, and is negative where the atom binds. A barrier for hopping is the highest saddle on the lowest route that was found from the adatom's lowest site to a copy of it, less that site's energy. A structure counts as rearranged, and not as a site, if an atom of the slab has left its place, or if the adatom lies over 2 Å below where it would touch the slab from above (by covalent radii).", "doubts": ["Some of these results are doubtful; see the notes after them."], "energies_eV": {"barrier for hopping, in the easiest direction": {"r²SCAN+rVV10": 1.276, "rev-vdW-DF2": 1.28, "PBEsol": 1.363, "HSE06": 1.731}, "barrier for hopping, in any other direction": {"r²SCAN+rVV10": 1.39, "rev-vdW-DF2": 1.317, "PBEsol": 1.363, "HSE06": 1.965}, "adsorption energy": {"r²SCAN+rVV10": -2.487, "rev-vdW-DF2": -2.543, "PBEsol": -2.701, "HSE06+D3(BJ)": -2.564}}, "agreement_between_methods": ["The barrier for hopping spans 0.455 eV among these 4 methods, or 32% of their mean size.", "The adsorption energy spans 0.214 eV among these 4 methods, or 8% of their mean size.", "They agree on the sign of each energy that more than one of them gives."], "rates_per_second": {"about": "At 25, 100, 250 and 400 °C, for crossing one copy of that saddle from the site that its barrier counts from, by transition-state theory with no tunnelling or recrossing. Every method takes r²SCAN+rVV10's prefactors, which treat the adatom alone, on a held slab, as a quantum harmonic oscillator. The prefactors haven't been checked against measurements, and an error of 0.1 eV in a barrier changes a rate 49-fold at 25 °C and 5.6-fold at 400 °C.", "hopping, in the easiest direction": {"prefactor": "2.1e13, 2.0e13, 1.9e13, 1.8e13 (from vibrations of 3.3, 9.4 and 12.0 THz at the site, and 2.9 and 7.4 THz across the saddle)", "r²SCAN+rVV10": "5.7e-9, 1.1e-4, 9.4e0, 5.1e3", "rev-vdW-DF2": "4.9e-9, 1.0e-4, 8.6e0, 4.7e3", "PBEsol": "1.9e-10, 7.7e-6, 1.4e0, 1.1e3", "HSE06": "1.2e-16, 8.2e-11, 3.9e-4, 2.0e0", "fastest_over_slowest": "4.9e7, 1.4e6, 2.4e4, 2.5e3"}, "hopping, in any other direction": {"prefactor": "1.2e13, 1.1e13, 1.1e13, 1.0e13 (from vibrations of 3.3, 9.4 and 12.0 THz at the site, and 4.7 and 7.8 THz across the saddle)", "r²SCAN+rVV10": "3.8e-11, 1.9e-6, 4.4e-1, 4.1e2", "rev-vdW-DF2": "6.6e-10, 1.8e-5, 2.2e0, 1.4e3", "PBEsol": "1.1e-10, 4.4e-6, 7.9e-1, 6.5e2", "HSE06": "7.3e-21, 3.3e-14, 1.3e-6, 2.0e-2", "fastest_over_slowest": "9.0e10, 5.6e8, 1.7e6, 7.1e4"}}, "routes_in_r²SCAN+rVV10": {"barrier for hopping, in the easiest direction": "The route runs along [1-210]. On the corrected potential the route has 4 moves, of 2.1, 2.2, 2.2 and 2.1 Å, and advances by (3.2, 0.0) Å.", "barrier for hopping, in any other direction": "The route runs across [1-210]. On the corrected potential the route has 3 moves, of 2.1, 2.2 and 2.3 Å, and advances by (0.0, 5.2) Å."}, "sites_and_saddles_in_r²SCAN+rVV10": {"lowest site": {"nearest_neighbours_A": "1 O at 1.72, 1 Zn at 2.22", "height_over_the_clean_slab's_outermost_atom_A": 1.44, "most_displaced_atom_of_the_slab": "Zn, by 1.06 Å, with its neighbours 2 O at 2.00, 1 O at 2.18, 1 S at 2.22, 2 Zn at 2.79 Å", "adatom's_Bader_charge_e": 0.01, "adatom's_Hirshfeld_moment_muB": 0.0, "highest_filled_and_lowest_empty_level_at_the_sampled_k_points_from_the_vacuum_eV": {"r²SCAN+rVV10": [-5.37, -4.44], "HSE06+D3(BJ)": [-5.85, -3.99]}, "atoms_around_the_adatom_A": "S 0.00 0.00 0.00; O 0.00 1.05 -1.36; Zn 0.00 -1.81 -1.29; Zn -1.62 1.56 -2.26; Zn 1.63 1.56 -2.26; O -1.64 -1.73 -2.44; O 1.64 -1.73 -2.44; O -3.23 0.98 -1.44; O 3.23 0.99 -1.44; Zn -3.14 -0.84 -1.70; Zn 3.15 -0.84 -1.70"}, "saddle of the hop in the easiest direction": {"energy_over_the_lowest_site_eV": 1.276, "nearest_neighbours_A": "1 Zn at 2.26", "height_over_the_clean_slab's_outermost_atom_A": 1.59, "most_displaced_atom_of_the_slab": "Zn, by 0.38 Å", "adatom's_Bader_charge_e": -0.22, "adatom's_Hirshfeld_moment_muB": 1.32, "cell's_moment_muB": 2.0, "highest_filled_and_lowest_empty_level_at_the_sampled_k_points_from_the_vacuum_eV": {"r²SCAN+rVV10": [-6.07, -5.77], "HSE06+D3(BJ)": [-6.64, -5.48]}, "adatom's_rough_share_of_the_motion_along_the_path": 0.8, "atoms_around_the_adatom_A": "S 0.00 0.00 0.00; Zn 1.08 1.21 -1.57; O -0.51 0.49 -2.66; O 1.07 -2.10 -1.60; Zn -0.55 -1.47 -2.45; Zn -2.08 1.23 -1.83; O -2.14 -2.11 -1.63; O 1.10 3.07 -1.67; O 2.67 0.52 -2.52; Zn 2.69 -1.44 -2.40; O -2.13 3.07 -1.61"}, "saddle of the hop in another direction": {"energy_over_the_lowest_site_eV": 1.39, "nearest_neighbours_A": "1 Zn at 2.25, 1 Zn at 2.45", "height_over_the_clean_slab's_outermost_atom_A": 1.69, "most_displaced_atom_of_the_slab": "Zn, by 0.40 Å", "adatom's_Bader_charge_e": -0.34, "adatom's_Hirshfeld_moment_muB": 0.31, "highest_filled_and_lowest_empty_level_at_the_sampled_k_points_from_the_vacuum_eV": {"r²SCAN+rVV10": [-6.15, -5.92], "HSE06+D3(BJ)": [-6.73, -5.54]}, "adatom's_rough_share_of_the_motion_along_the_path": 0.7, "atoms_around_the_adatom_A": "S 0.00 0.00 0.00; Zn 1.25 -0.58 -1.78; Zn -1.74 -0.28 -1.70; O 1.14 1.39 -1.77; O -0.35 -1.14 -2.80; O -1.99 1.59 -1.85; Zn -0.38 2.12 -2.65; Zn -0.39 -3.07 -2.55; O 2.88 -1.11 -2.62"}, "other site 1": {"energy_over_the_lowest_site_eV": 0.079, "nearest_neighbours_A": "1 O at 1.78, 1 Zn at 2.31", "height_over_the_clean_slab's_outermost_atom_A": 1.42, "most_displaced_atom_of_the_slab": "Zn, by 0.57 Å", "adatom's_Bader_charge_e": -0.09, "adatom's_Hirshfeld_moment_muB": 0.0, "highest_filled_and_lowest_empty_level_at_the_sampled_k_points_from_the_vacuum_eV": {"r²SCAN+rVV10": [-5.7, -4.37]}, "atoms_around_the_adatom_A": "S 0.00 0.00 0.00; O 0.00 -1.04 -1.45; Zn 0.00 1.93 -1.27; Zn 1.76 -0.48 -2.34; Zn -1.77 -0.48 -2.34; O 1.63 1.43 -2.43; O -1.63 1.43 -2.43; Zn 0.00 -2.95 -1.69; O 3.22 -1.24 -1.42; O -3.22 -1.24 -1.42; O 0.00 3.81 -1.41"}, "other site 2": {"energy_over_the_lowest_site_eV": 1.03, "nearest_neighbours_A": "2 Zn at 2.33", "height_over_the_clean_slab's_outermost_atom_A": 1.65, "most_displaced_atom_of_the_slab": "Zn, by 0.38 Å", "adatom's_Bader_charge_e": -0.34, "adatom's_Hirshfeld_moment_muB": 1.08, "cell's_moment_muB": 2.0, "highest_filled_and_lowest_empty_level_at_the_sampled_k_points_from_the_vacuum_eV": {"r²SCAN+rVV10": [-6.13, -5.98]}, "atoms_around_the_adatom_A": "S 0.00 0.00 0.00; Zn -1.51 0.61 -1.67; Zn 1.51 0.61 -1.67; O 0.00 -0.10 -2.79; Zn 0.00 -2.04 -2.53; O 1.61 2.50 -1.77; O -1.61 2.50 -1.77; O 1.59 -2.67 -1.68; O -1.59 -2.68 -1.68; Zn 0.00 3.10 -2.54; O -3.15 -0.05 -2.53; O 3.15 -0.05 -2.53"}}, "clean_surface": {"band_edges_on_a_Γ_centred_2x2_mesh_from_the_vacuum_eV": {"r²SCAN+rVV10": [-5.91, -4.65], "HSE06+D3(BJ)": [-6.7, -4.17]}, "the_same_at_the_k_points_of_the_adatom's_runs,_which_can_miss_the_edges": {"r²SCAN+rVV10": [-6.07, -4.2], "HSE06+D3(BJ)": [-6.86, -3.74]}}, "free_atom": {"moment_muB": {"r²SCAN+rVV10": 2.0, "rev-vdW-DF2": 2.0, "PBEsol": 2.0, "HSE06+D3(BJ)": 2.0}}, "notes_on_the_results": {"doubts": ["In r²SCAN+rVV10, rev-vdW-DF2, PBEsol and HSE06+D3(BJ) the spin differs between a site and its saddle. The barrier assumes that it changes freely, and a crossing of the two states elsewhere on the path could lie higher.", "In PBEsol the spin differs between a site and its saddle. The barrier assumes that it changes freely, and a crossing of the two states elsewhere on the path could lie higher."]}, "run_times": ["r²SCAN+rVV10 relaxation of a clean slab (128 atoms): 177 s on 16 vCPUs (AMD EPYC).", "search for sites and paths on the learned potential PET-MAD-S v1.6.0 (129 atoms): 174 s on 16 vCPUs (Intel Xeon).", "r²SCAN+rVV10 single points that steer the search in the DFT code, 11 runs (129 atoms): 14 to 35 s each on one H100.", "search for sites and paths on the learned potential PET-MAD-S v1.6.0, corrected to the DFT points so far, 6 runs (129 atoms): 256 to 802 s each on 16 vCPUs (AMD EPYC, Intel Xeon).", "r²SCAN+rVV10 points that settle a minimum, and its search for lower states, in the DFT code, 3 runs (129 atoms): 38 to 63 s each on one H100.", "r²SCAN+rVV10 points that settle a saddle, and its search for lower states, in the DFT code, 4 runs (129 atoms): 89 to 188 s each on one H100.", "r²SCAN+rVV10 single point of a clean slab, with the search for lower states, in the DFT code (128 atoms): 124 s on 16 vCPUs (AMD EPYC).", "r²SCAN+rVV10 states of a free atom in the DFT code (1 atoms): 321 s on 8 vCPUs (AMD EPYC).", "r²SCAN+rVV10 single point of a clean slab, for its band edges, in the DFT code (128 atoms): 7 s on one H200.", "r²SCAN+rVV10 single points for the adatom's vibrations in the DFT code, 3 runs (129 atoms): 23 to 38 s each on one H100.", "rev-vdW-DF2 relaxation of a clean slab, 2 runs (128 atoms): 33 to 136 s each on 16 vCPUs (AMD EPYC).", "rev-vdW-DF2 single point of a clean slab, with the search for lower states, in the DFT code (128 atoms): 88 s on 16 vCPUs (AMD EPYC).", "rev-vdW-DF2 states of a free atom in the DFT code (1 atoms): 233 s on 8 vCPUs (AMD EPYC 9755).", "rev-vdW-DF2 points that settle a minimum, and its search for lower states, in the DFT code, 2 runs (129 atoms): 32 to 60 s each on one H100.", "rev-vdW-DF2 points that settle a saddle, and its search for lower states, in the DFT code, 2 runs (129 atoms): 58 to 60 s each on one H100.", "PBEsol relaxation of a clean slab, 2 runs (128 atoms): 18 to 107 s each on 16 vCPUs (AMD EPYC).", "PBEsol single point of a clean slab, with the search for lower states, in the DFT code (128 atoms): 101 s on 16 vCPUs (AMD EPYC).", "PBEsol states of a free atom in the DFT code (1 atoms): 117 s on 8 vCPUs (AMD EPYC).", "PBEsol points that settle a minimum, and its search for lower states, in the DFT code, 2 runs (129 atoms): 29 to 40 s each on one H100.", "PBEsol points that settle a saddle, and its search for lower states, in the DFT code, 2 runs (129 atoms): 48 to 63 s each on one H100.", "HSE06+D3(BJ) single point of a clean slab, with the search for lower states, in the DFT code (128 atoms): 51 s on one H200.", "HSE06+D3(BJ) states of a free atom in the DFT code (1 atoms): 164 s on 8 vCPUs (AMD EPYC).", "HSE06+D3(BJ) single point of a clean slab, for its band edges, in the DFT code (128 atoms): 11 s on one H200.", "HSE06+D3(BJ) single points, with the search for lower states, in the DFT code (129 atoms): 305 s on one H100."]}